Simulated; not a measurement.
{"defect": "a vacancy of Ge", "place": "7.7 Å into the Si₀.₅Ge₀.₅ from interface 1, the (001) interface of Si₀.₅Ge₀.₅ under Si", "stack": "Si₀.₅Ge₀.₅ on Si(001)", "series": ["the vacancy at site 70 in a stack of Si₀.₇₅Ge₀.₂₅ on Si(001), and in stacks of the same bonding, by the alloy's share of Ge"], "model": "The clean cell has 240 atoms and is 12.2 × 12.2 Å in the plane. It repeats 17 Å of Si₀.₅Ge₀.₅ and 16 Å of Si, with no vacuum. The cell is a coherent (001) superlattice of 17 Å of Si₀.₅Ge₀.₅ and 16 Å of Si, with Si's r²SCAN lattice constant in the plane (a = 5.444 Å). The Si₀.₅Ge₀.₅ is compressed by 1.9%. The alloy is quasi-random, with nearly its mean composition in each plane, and its band edges are those of a small cell that was chosen to match larger random ones'. It was built from the ideal lattices, and r²SCAN relaxed its atoms and, with the alloy ordered, its period.", "method": "Plane-wave PAW DFT in our DFT code, with waves that fade out about a cutoff of 510 eV and end at 561, the one k-point (¼, ¼, ¼) and 0.01 eV of Gaussian smearing. The meta-GGA r²SCAN and the screened hybrid HSE06 each relaxed all the atoms, at a fixed lattice. The learned potential PET-MAD, which knows no charge, relaxed 64 starts near this site and proposed 17 forms. Rough neutral single points, and then the relaxed states' orbitals, suggested which charges could be stable with the Fermi level between about -0.2 and 1.1 eV on HSE06's scale below. No charge past ±4 was tried, nor past ±2 in a cell that differs from the clean one only by an O atom or an added H. r²SCAN relaxed the likeliest forms, and some that were built by rule, with the charge +2, +1, 0, −1, −2, −3 or −4. In each charge that it held, it also relaxed any new form among the lowest two that another learned potential found from those forms and 32 or more distortions. That search had two rounds, whose starts and forms are counted together, repeats included. The second had more and other distortions, and handed up to twice as many forms to r²SCAN. HSE06 relaxed the lowest of them and further starts, with the charge +2, +1, 0, −1, −2 or −3. Each charge's lowest state was then solved again, in every functional, with a free spin and a search for lower electronic states. A charge counts only if it stays at the defect. Its periodic images are removed by this study's own solution of Komsa and Pasquarello's model, with a Gaussian charge and a fitted dipole between layers of calculated permittivity, lined up at the far atoms. As a check, HSE06 relaxed each state again in a cell of twice the area, without that search. A layer's band edges are calculated apart, in the same functional on a k-mesh, and lined up by the potential at its inner atoms. They are the bulk material's, and lack a thin layer's confinement, though a monolayer's are those of the lone sheet. A crystal's have r²SCAN's shift from spin–orbit coupling, which nothing else has, and a glass's lie in the tails of its bands. No energy has vibrations or temperature.", "known_errors": "Against 10 measured levels of dangling bonds at Si and SiC under SiO₂, HSE06 was 0.58 eV off on average (28% of the gap). That failed our check, as it did no better between like cases than predicting no change. On Si its +1/0 levels were on average 0.31 eV too low (28%), and its 0/−1 levels 0.13 eV too high (12%). On SiC those of a C adatom over a second-layer C, which may not be the measured centre, were 2.01 eV too high (62%). Against 46 measured levels of main-group defects in bulk crystals, placed in the middle of such stacks' channels, HSE06 gave a value for 43, and was 0.13 eV off on average (7% of the gap). That missed our marks, but beat predicting no change between like cases. Against 24 measured levels of transition metals placed likewise, HSE06 was 0.18 eV off on average (13% of the gap). That passed our check. Against 7 measured valence offsets of heterojunctions, HSE06 was 0.12 eV off on average (23% of their size). That missed our marks, but beat predicting no change between like cases. HSE06's isotropic hyperfine couplings were a median of 22% from 9 measured ones. That missed our marks, but beat predicting no change between like cases. This stack's HSE06 barrier for holes from Si₀.₅Ge₀.₅ into Si, as a mean over its interfaces, is 0.15 eV (42%) over one laboratory's measurement. A 4×4 k-mesh moved r²SCAN's formation energies of seven defects by up to 0.03 eV (about 1%) in a stack on Si that is 12 Å wide, and a Si vacancy's by 0.18 eV (about 5%) in one of 11 Å. The search for forms had one round unless the method says two, and it can miss a lower one, above all in a glass. After one round, a harder search put some charge over 0.1 eV lower in r²SCAN in 18 of 70 random defects, by 0.55 eV on average (19% of those formation energies) and up to 1.3. After two, a third round did so in 8 of 50 others, by 0.47 eV on average (23% of those formation energies) and up to 1.0. A state with fewer than two unpaired electrons had our DFT code's light search for lower electronic states, and its standard one lowered none of 180 such states. In 139 defects, VASP's r²SCAN levels on the same structures differed by 0.02 eV on average (0.8% of the first layer's HSE06 gap).", "notes": ["In r²SCAN charge 0 lies 0.13 eV lower, by its relaxation alone, once the defect has moved to a site nearby, which isn't counted here.", "In r²SCAN charge −1 lies 0.17 eV lower, by its relaxation alone, once the defect has moved to a site nearby, which isn't counted here.", "In HSE06's charge −2 a neighbouring Ge has moved into the vacant site and left its own, which makes another defect. So a level between such a charge and another joins two different defects.", "In HSE06 the conduction band of Si reaches into the gap of Si₀.₅Ge₀.₅, to 0.61 eV, so a level or a Fermi level over that lies in that band.", "At a level outside the gap of Si₀.₅Ge₀.₅, one of the two charges would in time give its carrier to those bands. It stays at the defect here, since this thin cell's gap is wider or its own atoms hold it."], "conventions": "Edges, levels and orbitals count from each functional's own valence edge of Si₀.₅Ge₀.₅, where that layer comes nearest to the defect. A formation energy has the Fermi level there, and exchanges atoms with Ge. A solid element has its r²SCAN structure, a dense k-mesh, and no spin unless it's Cr, Mn, Fe, Co or Ni. Atoms keep their numbers in the clean stack. The near atoms' places count from the defect's centre, with z across the layers. Each is at its periodic image nearest that, so a bond may cross the cell's edge. An IAO charge is an atom's charge in our DFT code's intrinsic atomic orbitals. A distortion includes any shift of whole layers against each other, which so small a cell can exaggerate.", "the_site_in_the_clean_stack_in_HSE06": {"atoms": [{"atom": "Ge70", "bonds_angstrom": ["Si 2.378", "Ge 2.416", "Ge 2.426", "Ge 2.436"], "bond_angles_degrees": [105.7, 109.7, 109.9, 110.1, 110.3, 111.0], "iao_charge": -0.02}], "distances_between_its_neighbours_angstrom": [3.86, 3.93, 3.94, 3.95, 3.97, 4.01]}, "band_edges_eV": {"HSE06": {"Si₀.₅Ge₀.₅": {"valence": 0.0, "conduction": 0.73}, "Si": {"valence": -0.51, "conduction": 0.61}}, "HISS": {"Si₀.₅Ge₀.₅": {"valence": 0.0, "conduction": 0.98}, "Si": {"valence": -0.55, "conduction": 0.86}}, "TASK": {"Si₀.₅Ge₀.₅": {"valence": 0.0, "conduction": 0.72}, "Si": {"valence": -0.49, "conduction": 0.51}}, "r²SCAN": {"Si₀.₅Ge₀.₅": {"valence": 0.0, "conduction": 0.42}, "Si": {"valence": -0.48, "conduction": 0.28}}, "G₀W₀ from HSE06, in the bulk crystal, on HSE06's scale, with no like correction to the defect's levels": {"known_error": "G₀W₀'s edges aren't shown to be better than the hybrids'. It has no vertex terms or vibrations, its gap of Si is 1.41 eV, or 26% over the 1.12 measured at room temperature, and a start from r²SCAN made seven crystals' gaps 6 to 15% narrower.", "Si₀.₅Ge₀.₅": {"valence": -0.55, "conduction": 0.42}, "Si": {"valence": -1.06, "conduction": 0.34}}}, "lowest held charges as the Fermi level rises through the gap of Si₀.₅Ge₀.₅": {"HSE06": ["0", "−1", "−2"], "HISS": ["0", "−1", "−2"], "TASK": ["0", "−1", "−2"], "r²SCAN": ["0", "−1", "−2"]}, "charge_transition_levels": [{"charges": "+1/0", "eV": {"HSE06": -0.39, "HISS": -0.23, "TASK": -0.45, "r²SCAN": -0.41}, "against Si₀.₅Ge₀.₅": {"under the valence edge": ["HSE06", "HISS", "TASK", "r²SCAN"]}, "in_HSE06": {"both_charges_can_be_the_lowest": true, "from the edges of Si₀.₅Ge₀.₅, eV": {"over_valence": -0.39, "under_conduction": 1.12}, "from the edges of Si, eV": {"over_valence": 0.13, "under_conduction": 1.0}, "at the fixed atoms of charge +1": {"vertical_level_eV": -0.21, "relaxation_energy_eV": 0.18}, "eV in a cell of twice the area": -0.45}}, {"charges": "0/−1", "eV": {"HSE06": 0.28, "HISS": 0.41, "TASK": 0.19, "r²SCAN": 0.1}, "against Si₀.₅Ge₀.₅": {"in the gap": ["HSE06", "HISS", "TASK", "r²SCAN"]}, "in_HSE06": {"both_charges_can_be_the_lowest": true, "mass_weighted_distortion_angstrom_root_u": 3.0, "from the edges of Si₀.₅Ge₀.₅, eV": {"over_valence": 0.28, "under_conduction": 0.45}, "from the edges of Si, eV": {"over_valence": 0.8, "under_conduction": 0.33}, "at the fixed atoms of charge 0": {"vertical_level_eV": 0.44, "relaxation_energy_eV": 0.15}, "at the fixed atoms of charge −1": {"vertical_level_eV": 0.15, "relaxation_energy_eV": 0.14}, "eV in a cell of twice the area": 0.32}}, {"charges": "−1/−2", "eV": {"HSE06": 0.4, "HISS": 0.67, "TASK": 0.3, "r²SCAN": 0.19}, "against Si₀.₅Ge₀.₅": {"in the gap": ["HSE06", "HISS", "TASK", "r²SCAN"]}, "in_HSE06": {"both_charges_can_be_the_lowest": true, "mass_weighted_distortion_angstrom_root_u": 13.2, "note": "The two charges differ in their bonds, so the distortion and any relaxation energy include that rebonding, which may have a barrier.", "from the edges of Si₀.₅Ge₀.₅, eV": {"over_valence": 0.4, "under_conduction": 0.34}, "from the edges of Si, eV": {"over_valence": 0.91, "under_conduction": 0.22}, "at the fixed atoms of charge −2": {"vertical_level_eV": 0.37, "relaxation_energy_eV": 0.03}, "eV in a cell of twice the area": 0.42}}], "U = E(q+1) + E(q−1) − 2E(q), in eV, by q": {"+1": {"r²SCAN": 0.05}, "0": {"HSE06": 0.67, "HISS": 0.65, "TASK": 0.64, "r²SCAN": 0.51}, "−1": {"HSE06": 0.11, "HISS": 0.26, "TASK": 0.11, "r²SCAN": 0.09}}, "charge_states": [{"charge": "+1", "formation_energy_eV": {"HSE06": 3.34, "HISS": 3.88, "r²SCAN": 3.2}, "in_HSE06": {"net_spin_moment_mu_B": 1, "atoms": [{"atom": "Si76", "bonds_angstrom": {"Si61": 2.351, "Ge85": 2.373, "Ge86": 2.376}, "bond_angles_degrees": [107.4, 109.8, 110.0], "iao_charge": 0.09, "iao_charge_in_the_clean_stack": 0.07}, {"atom": "Ge60", "bonds_angstrom": {"Ge45": 2.464, "Ge50": 2.491, "Ge65": 2.571}, "bond_angles_degrees": [98.8, 101.1, 103.4], "iao_charge": -0.01, "iao_charge_in_the_clean_stack": 0.01}, {"atom": "Ge53", "bonds_angstrom": {"Si46": 2.418, "Ge42": 2.477, "Ge63": 2.539}, "bond_angles_degrees": [99.6, 101.7, 103.5], "iao_charge": -0.03, "iao_charge_in_the_clean_stack": -0.02}, {"atom": "Ge72", "bonds_angstrom": {"Si82": 2.387, "Si90": 2.388, "Si62": 2.424}, "bond_angles_degrees": [106.4, 107.2, 107.3], "iao_charge": -0.1, "iao_charge_in_the_clean_stack": -0.07}], "distances_across_the_defect_angstrom": {"Ge60–Ge53": 2.92, "Si76–Ge60": 3.56, "Ge60–Ge72": 3.58, "Si76–Ge53": 3.64, "Ge53–Ge72": 3.69, "Si76–Ge72": 3.71}, "largest_move_of_a_host_atom_angstrom": {"within 5 Å": 0.51, "beyond": 0.15}, "hirshfeld_spins": {"Ge72": 0.31, "Ge53": 0.06}, "hyperfine_couplings_MHz": [{"atom": "Ge72", "isotope": "Ge-73", "isotropic": -107.3, "principal_values": [-139.8, -91.4, -90.6]}, {"atom": "Ge53", "isotope": "Ge-73", "isotropic": -30.9, "principal_values": [-36.7, -28.6, -27.5]}, {"atom": "Ge60", "isotope": "Ge-73", "isotropic": -22.8, "principal_values": [-26.3, -21.7, -20.6]}, {"atom": "Si82", "isotope": "Si-29", "isotropic": -7.1, "principal_values": [-16.6, -3.4, -1.4]}], "localised_orbitals": [{"eV": -0.16, "spin": "down", "filling": 0.0, "share_on_the_near_atoms": 0.54, "largest_shares": {"Si76": 0.16, "Ge72": 0.08, "Ge53": 0.05, "Ge60": 0.04}}, {"eV": 0.01, "spin": "up", "filling": 0.0, "share_on_the_near_atoms": 0.58, "largest_shares": {"Si76": 0.27, "Ge72": 0.07, "Si61": 0.04}}, {"eV": 0.26, "spin": "down", "filling": 0.0, "share_on_the_near_atoms": 0.63, "largest_shares": {"Ge72": 0.24, "Si76": 0.13, "Si62": 0.05, "Si90": 0.04}}], "included_correction_for_periodic_images_eV": 0.03, "near_atoms_angstrom": {"Ge60": [-1.37, -0.45, -1.34], "Ge53": [1.38, 0.51, -1.42], "Ge72": [0.57, -1.75, 1.38], "Si76": [-0.62, 1.77, 1.35], "Ge63": [3.42, 1.15, -0.04], "Ge65": [-3.44, -1.19, -0.01], "Si61": [-1.23, 3.56, -0.05], "Si62": [1.22, -3.61, -0.03], "Ge86": [1.18, 2.42, 2.76], "Ge85": [-2.44, 1.18, 2.74], "Ge45": [-2.34, 1.26, -2.82], "Ge50": [-1.14, -2.43, -2.83], "Si82": [2.44, -1.26, 2.78], "Ge42": [2.39, -1.23, -2.86], "Si90": [-1.2, -2.52, 2.79], "Si46": [1.18, 2.42, -2.89], "Ge56": [0.6, 4.24, -1.45]}}, "change of HSE06's formation energy in a cell of twice the area, eV": 0.03}, {"charge": "0", "formation_energy_eV": {"HSE06": 2.95, "HISS": 3.65, "r²SCAN": 2.79}, "in_HSE06": {"net_spin_moment_mu_B": 0, "atoms": [{"atom": "Si76", "bonds_angstrom": {"Ge85": 2.389, "Ge86": 2.393, "Si61": 2.462}, "bond_angles_degrees": [100.7, 100.8, 104.6], "iao_charge": 0.04, "iao_charge_in_the_clean_stack": 0.07}, {"atom": "Ge60", "bonds_angstrom": {"Ge45": 2.447, "Ge50": 2.464, "Ge65": 2.595}, "bond_angles_degrees": [98.6, 100.9, 105.4], "iao_charge": -0.01, "iao_charge_in_the_clean_stack": 0.01}, {"atom": "Ge53", "bonds_angstrom": {"Si46": 2.408, "Ge42": 2.458, "Ge63": 2.57}, "bond_angles_degrees": [99.3, 99.9, 104.2], "iao_charge": -0.04, "iao_charge_in_the_clean_stack": -0.02}, {"atom": "Ge72", "bonds_angstrom": {"Si82": 2.402, "Si90": 2.407, "Si62": 2.535}, "bond_angles_degrees": [99.7, 99.9, 105.1], "iao_charge": -0.1, "iao_charge_in_the_clean_stack": -0.07}], "distances_across_the_defect_angstrom": {"Ge60–Ge53": 2.85, "Si76–Ge72": 3.03, "Si76–Ge60": 3.49, "Ge60–Ge72": 3.52, "Si76–Ge53": 3.53, "Ge53–Ge72": 3.6}, "largest_move_of_a_host_atom_angstrom": {"within 5 Å": 0.52, "beyond": 0.17}, "localised_orbitals": [{"eV": 0.46, "spin": "both", "filling": 0.0, "share_on_the_near_atoms": 0.61, "largest_shares": {"Si76": 0.18, "Ge72": 0.15, "Si62": 0.06, "Si61": 0.06}}, {"eV": 0.58, "spin": "both", "filling": 0.0, "share_on_the_near_atoms": 0.55, "largest_shares": {"Ge60": 0.14, "Ge53": 0.13, "Ge65": 0.07, "Ge63": 0.06}}], "included_correction_for_periodic_images_eV": 0.0, "near_atoms_angstrom": {"Ge60": [-1.34, -0.46, -1.44], "Si76": [-0.5, 1.42, 1.37], "Ge53": [1.34, 0.49, -1.49], "Ge72": [0.47, -1.45, 1.41], "Ge63": [3.37, 1.16, -0.06], "Si61": [-1.17, 3.37, 0.02], "Ge65": [-3.39, -1.19, -0.03], "Si62": [1.16, -3.45, 0.01], "Ge86": [1.16, 2.41, 2.79], "Ge85": [-2.42, 1.18, 2.77], "Si82": [2.42, -1.23, 2.8], "Ge45": [-2.36, 1.26, -2.86], "Si90": [-1.19, -2.49, 2.81], "Ge50": [-1.15, -2.46, -2.87], "Ge42": [2.4, -1.22, -2.9], "Si46": [1.19, 2.42, -2.92], "Ge56": [0.59, 4.2, -1.42]}}, "change of HSE06's formation energy in a cell of twice the area, eV": -0.03}, {"charge": "−1", "formation_energy_eV": {"HSE06": 3.24, "HISS": 4.06, "r²SCAN": 2.89}, "in_HSE06": {"net_spin_moment_mu_B": 1, "atoms": [{"atom": "Si76", "bonds_angstrom": {"Si61": 2.382, "Ge85": 2.387, "Ge86": 2.394}, "bond_angles_degrees": [102.5, 104.0, 104.0], "iao_charge": -0.05, "iao_charge_in_the_clean_stack": 0.07}, {"atom": "Ge60", "bonds_angstrom": {"Ge45": 2.459, "Ge50": 2.48, "Ge65": 2.599, "Ge53": 2.784}, "bond_angles_degrees": [97.9, 99.0, 99.6, 100.7, 104.2, 149.5], "iao_charge": 0.03, "iao_charge_in_the_clean_stack": 0.01}, {"atom": "Ge53", "bonds_angstrom": {"Si46": 2.415, "Ge42": 2.463, "Ge63": 2.567, "Ge60": 2.784}, "bond_angles_degrees": [98.4, 100.2, 101.5, 102.8, 104.1, 144.7], "iao_charge": -0.01, "iao_charge_in_the_clean_stack": -0.02}, {"atom": "Ge72", "bonds_angstrom": {"Si82": 2.406, "Si90": 2.411, "Si62": 2.47}, "bond_angles_degrees": [99.4, 100.1, 100.4], "iao_charge": -0.24, "iao_charge_in_the_clean_stack": -0.07}], "distances_across_the_defect_angstrom": {"Ge60–Ge53": 2.78, "Si76–Ge72": 3.3, "Ge60–Ge72": 3.4, "Si76–Ge60": 3.42, "Ge53–Ge72": 3.51, "Si76–Ge53": 3.51}, "new_bonds_angstrom": {"Ge53–Ge60": 2.78}, "largest_move_of_a_host_atom_angstrom": {"within 5 Å": 0.57, "beyond": 0.19}, "hirshfeld_spins": {"Si76": 0.29, "Ge72": 0.13, "Si61": 0.06, "Si62": 0.06}, "hyperfine_couplings_MHz": [{"atom": "Si76", "isotope": "Si-29", "isotropic": -447.7, "principal_values": [-516.1, -415.3, -411.7]}, {"atom": "Ge72", "isotope": "Ge-73", "isotropic": -148.2, "principal_values": [-157.9, -144.2, -142.5]}, {"atom": "Si62", "isotope": "Si-29", "isotropic": -58.0, "principal_values": [-73.0, -51.2, -49.7]}, {"atom": "Si61", "isotope": "Si-29", "isotropic": -42.2, "principal_values": [-55.6, -36.5, -34.6]}], "localised_orbitals": [{"eV": -0.11, "spin": "down", "filling": 1.0, "share_on_the_near_atoms": 0.47, "largest_shares": {"Ge72": 0.12, "Si76": 0.05, "Ge53": 0.04, "Ge60": 0.04}}, {"eV": 0.14, "spin": "up", "filling": 1.0, "share_on_the_near_atoms": 0.57, "largest_shares": {"Si76": 0.16, "Ge72": 0.14, "Si62": 0.06, "Si61": 0.05}}, {"eV": 0.81, "spin": "down", "filling": 0.0, "share_on_the_near_atoms": 0.58, "largest_shares": {"Si76": 0.19, "Ge72": 0.09, "Si62": 0.05, "Si61": 0.04}}], "included_correction_for_periodic_images_eV": 0.03, "near_atoms_angstrom": {"Ge60": [-1.3, -0.43, -1.39], "Ge53": [1.33, 0.48, -1.46], "Ge72": [0.49, -1.54, 1.28], "Si76": [-0.57, 1.59, 1.28], "Ge63": [3.36, 1.13, -0.04], "Ge65": [-3.38, -1.16, -0.01], "Si61": [-1.22, 3.51, 0.02], "Si62": [1.2, -3.55, 0.04], "Ge86": [1.12, 2.41, 2.76], "Ge85": [-2.41, 1.22, 2.75], "Si82": [2.38, -1.3, 2.76], "Ge45": [-2.34, 1.27, -2.83], "Ge50": [-1.13, -2.44, -2.84], "Si90": [-1.13, -2.51, 2.78], "Ge42": [2.4, -1.23, -2.87], "Si46": [1.18, 2.42, -2.9], "Ge56": [0.58, 4.21, -1.42]}}, "change of HSE06's formation energy in a cell of twice the area, eV": 0.0}, {"charge": "−2", "formation_energy_eV": {"HSE06": 3.63, "HISS": 4.73, "r²SCAN": 3.08}, "in_HSE06": {"net_spin_moment_mu_B": 0, "atoms": [{"atom": "Si76", "bonds_angstrom": {"Si61": 2.33, "Ge85": 2.374, "Ge86": 2.407, "Ge60": 2.44}, "bond_angles_degrees": [103.6, 104.9, 105.5, 108.0, 111.1, 123.5], "iao_charge": 0.02, "iao_charge_in_the_clean_stack": 0.07}, {"atom": "Ge60", "bonds_angstrom": {"Si76": 2.44, "Ge72": 2.574, "Ge53": 2.593, "Ge65": 2.801}, "bond_angles_degrees": [93.3, 96.7, 97.7, 98.9, 102.0, 156.2], "iao_charge": 0.05, "iao_charge_in_the_clean_stack": 0.01}, {"atom": "Ge53", "bonds_angstrom": {"Si46": 2.395, "Ge42": 2.441, "Ge63": 2.502, "Ge60": 2.593}, "bond_angles_degrees": [103.2, 104.2, 106.5, 110.8, 113.9, 117.1], "iao_charge": -0.02, "iao_charge_in_the_clean_stack": -0.02}, {"atom": "Ge72", "bonds_angstrom": {"Si90": 2.391, "Si62": 2.401, "Si82": 2.421, "Ge60": 2.574}, "bond_angles_degrees": [103.8, 105.3, 105.5, 108.9, 109.3, 123.4], "iao_charge": -0.12, "iao_charge_in_the_clean_stack": -0.07}, {"atom": "Ge45", "bonds_angstrom": {"Si36": 2.417, "Si51": 2.443, "Ge35": 2.505}, "bond_angles_degrees": [96.1, 100.1, 106.1], "iao_charge": -0.18, "iao_charge_in_the_clean_stack": -0.04}, {"atom": "Ge50", "bonds_angstrom": {"Si32": 2.406, "Si40": 2.417, "Si52": 2.435}, "bond_angles_degrees": [96.9, 100.8, 101.6], "iao_charge": -0.29, "iao_charge_in_the_clean_stack": -0.07}], "distances_across_the_defect_angstrom": {"Si76–Ge60": 2.44, "Ge60–Ge72": 2.57, "Ge60–Ge53": 2.59, "Ge53–Ge72": 3.76, "Si76–Ge53": 3.79, "Si76–Ge72": 3.81}, "new_bonds_angstrom": {"Ge53–Ge60": 2.59, "Ge60–Ge72": 2.57, "Ge60–Si76": 2.44}, "broken_bonds_angstrom": {"Ge45–Ge60": 2.97, "Ge50–Ge60": 3.26}, "largest_move_of_a_host_atom_angstrom": {"within 5 Å": 1.74, "beyond": 0.27}, "localised_orbitals": [{"eV": 0.4, "spin": "both", "filling": 1.0, "share_on_the_near_atoms": 0.42, "largest_shares": {"Ge45": 0.13, "Ge50": 0.13, "Si51": 0.06, "Si52": 0.05}}], "included_correction_for_periodic_images_eV": 0.09, "near_atoms_angstrom": {"Ge60": [-0.68, -0.09, -0.26], "Ge53": [1.51, 0.53, -1.5], "Ge72": [0.48, -1.81, 1.26], "Si76": [-0.74, 1.8, 1.28], "Ge65": [-3.27, -1.13, 0.0], "Ge45": [-2.16, 1.03, -2.58], "Ge63": [3.48, 1.16, -0.08], "Ge50": [-1.28, -2.19, -2.68], "Ge86": [1.11, 2.41, 2.7], "Si82": [2.36, -1.27, 2.68], "Si62": [1.21, -3.68, -0.06], "Si61": [-1.28, 3.65, -0.03], "Ge85": [-2.5, 1.26, 2.77], "Si90": [-1.2, -2.55, 2.79], "Ge42": [2.39, -1.26, -2.91], "Si46": [1.18, 2.42, -2.92], "Ge56": [0.58, 4.22, -1.45], "Si52": [-0.57, -4.21, -1.52], "Si51": [-3.04, 3.01, -1.44], "Si32": [0.53, -1.9, -4.24], "Si36": [-0.64, 1.85, -4.26], "Ge35": [-4.05, 0.54, -4.15], "Si40": [-2.89, -3.08, -4.26]}}, "change of HSE06's formation energy in a cell of twice the area, eV": 0.03, "higher_forms_without_the_electronic_search": {"HSE06": [{"eV_higher": 0.28, "net_spin_moment_mu_B": 2}], "r²SCAN": [{"eV_higher": 0.22, "net_spin_moment_mu_B": 2}, {"eV_higher": 0.26, "net_spin_moment_mu_B": 0}]}}], "HSE06's levels beyond that range, without the electronic search, eV": {"+2/+1": -0.43}, "charges_tried_and_not_held": {"HSE06": {"−3": "an electron lay in the stack's own empty states, wholly or in part"}, "r²SCAN": {"−3": "an electron lay in the stack's own empty states, wholly or in part", "−4": "an electron lay in the stack's own empty states, wholly or in part"}}, "agreement_of_the_functionals": {"formation_energies_of_one_sign": "4 of 4"}, "run_times": ["r²SCAN relaxation in our DFT code, 41 runs (239 to 240 atoms): 43 to 2,558 s each on 16 vCPUs (AMD EPYC, AMD EPYC 9755, Intel Xeon, Intel Xeon 6975P-C).", "search of the defect's forms with the learned potential PET-MAD, 2 runs (239 atoms): 198 to 205 s each on 16 vCPUs (Intel Xeon).", "r²SCAN single point with a search for lower states in our DFT code, 4 runs (239 to 240 atoms): 144 to 1,106 s each on 16 vCPUs (AMD EPYC, Intel Xeon).", "r²SCAN rough single points on the proposed forms in our DFT code, 5 runs (239 atoms): 138 to 388 s each on 16 vCPUs (AMD EPYC, Intel Xeon).", "relaxations with a learned potential, and not DFT, 10 runs (239 atoms): 4 to 11 s each on one shared H100.", "r²SCAN single point with a search for lower states in our DFT code, 2 runs (239 atoms): 16 to 22 s each on one H100.", "HSE06 relaxation in our DFT code, 2 runs (240 to 480 atoms): 14 to 33 s each on one H200.", "HSE06 single point with a search for lower states in our DFT code (240 atoms): 37 s on one H200.", "HSE06 relaxation in our DFT code, 9 runs (239 atoms): 240 to 798 s each on 32 vCPUs (AMD EPYC).", "HSE06 single point with a search for lower states in our DFT code, 8 runs (239 atoms): 946 to 1,726 s each on 32 vCPUs (AMD EPYC, AMD EPYC 9755, Intel Xeon).", "HISS single point with a search for lower states in our DFT code, 4 runs (239 atoms): 747 to 2,478 s each on 32 vCPUs (AMD EPYC, Intel Xeon).", "HISS single point with a search for lower states in our DFT code (240 atoms): 59 s on one H100.", "TASK single point with a search for lower states in our DFT code, 5 runs (239 to 240 atoms): 131 to 384 s each on 16 vCPUs (AMD EPYC, Intel Xeon).", "HSE06 relaxation in our DFT code, 4 runs (479 atoms): 46 to 88 s each on one H100."]}